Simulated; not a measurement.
{"property": "hyperfine couplings of a paramagnetic defect, as ESR and ENDOR would see them", "host": "crystalline InGaZnO₄, with Ga and Zn ordered in rows", "formula": "InGaZnO4", "defect": "Mn on a site of Ga", "symbol": "Mn_Ga", "charge": 2, "spin_S": "1", "method": "Every coupling is calculated by DFT, and not measured, in the plane-wave PAW program VASP 6.6.1 (a patched build), with the tensors as in Szász, Hornos, Marsman and Gali (Phys. Rev. B 88, 075202). Each is under its method's name: the screened hybrid HSE06; DD-PBE0, an unscreened hybrid with a share of 1/ε∞ = 0.247 of exact exchange (with ε∞ from r²SCAN in our DFT code); the meta-GGA r²SCAN; or the GGA PBEsol. With less exact exchange a trapped carrier tends to spread further. The cell has 168 sites, on r²SCAN's lattice from our DFT code, with the Γ point alone, a cutoff of 405 eV and the PAW files Ga_d_GW, In_d, Mn_pv, O and Zn_GW. The starting structure and the spin came from an earlier search over sites, shapes and spins, in r²SCAN and HSE06 in our DFT code. HSE06 relaxed it at that spin, aiming at forces under 0.05 eV/Å. Each method was then made self-consistent at that one structure and spin, from HSE06's orbitals. The contact term includes VASP's perturbative term for the core's polarisation at Mn and O, which VASP finds with a GGA's potential in every method. It leaves out the frozen core's polarisation at Ga, In and Zn. No zero-field splitting is given, since this method can't give one for spins on heavier atoms or on separate anions. The calculation is scalar-relativistic, with no spin–orbit coupling, and so has no g shift and no orbital term. It has no vibrations either. Nuclear spins, moments and abundances are from EasySpin's table, after Stone (IAEA INDC(NDS)-0658 and 0650). For Zn the quadrupole moment is from Stone's later table (INDC(NDS)-0833).", "lab_check": "For transition-metal guests' own nuclei, the method missed its check against 28 measured couplings: HSE06's median error in a coupling's size was 39%, with 8 within 30%. DD-PBE0's was 39%, r²SCAN's 51% and PBEsol's 48%. Even the 16 d³ and d⁵ ions of V to Fe, which have little orbital moment, were all too small in size in HSE06, by 30 to 57%. The 5 d⁷ and d⁸ ions of Co, Ni and Cu, whose orbital term is left out, were all too large, by 15 to 216%. For nuclei other than transition-metal guests' own, the method passed its check against 73 measured couplings of 45 centres: HSE06's median error in a coupling's size was 7%, with 65 within 30%. DD-PBE0's was 7%, r²SCAN's 10% and PBEsol's 19%. HSE06's median error in 16 measured quadrupole couplings' sizes was 8%, and 58 of 71 centres had the point group of their source's model. Signs weren't checked, and many of the measured values were read from abstracts or from others' tables. Another 8 measured centres have no finished calculation.", "known_error": "In tests in HSE06 on a few centres, the largest coupling of the atom with the most spin changed by up to 7% in a cell twice as large (5 centres, in SiC, AlN, Si₃N₄ and HfO₂), by up to 3% with a higher cutoff and finer grids (9 centres), and by under 1% when relaxed further (10). In the first two of those tests, weaker couplings changed by up to 11% and 6%. All of those were at the Γ point. For five more centres in smaller cells of InGaZnO₄, In₂O₃ and ZnO, three of them at a mean-value point, the higher cutoff and finer grids changed none by over 4%. In narrower gaps the spin reaches further, and the errors are larger: for Se⁺ in Si, in PBEsol, 512 sites on a mesh changed the nearest Si's coupling by about 20%, and a weaker one by over a factor of two. Each PAW file was tested on a few small radicals or free ions, against all-electron X2C in PySCF in the same functional, with the coupling's operator by our own code. Each isotope below has VASP's error in a for the worst test with s-like spin, and for the worst with pure p or d spin, whose a comes from polarisation alone, where there was such a test. Those errors are percentages of the all-electron HSE06 value, and a positive one lies on the side away from zero. With p or d spin, much of r²SCAN's and PBEsol's difference from HSE06 in a is this error in the core's treatment, so b and the atoms' spins compare the functionals more fairly. The field gradients weren't tested in that way. Quadrupole couplings of B, Zn, Ga, Ge and In may be somewhat off. Searching 47 defects again, with three times the random moves, found a state that was over 0.1 eV lower at 5 of their 154 stable charges (3%), all in oxides.", "definitions": "Couplings are for H = S·A·I, with the state's whole spin S, and include the sign of the isotope's magnetic moment. The isotropic part a is the contact term. The axial part b is half of the dipolar principal value of largest size, so an axial tensor has a + 2b along its axis and a − b across it. At g = 2, 28.0 MHz splits a line by 1 mT. Vzz is the electric field gradient's principal value of largest size, and η is |Vxx − Vyy|/|Vzz|. In the methods other than HSE06, b and Vzz are from the principal values whose axes lie nearest to HSE06's. An atom's spin is the net spin, in electrons, of all the space that is nearer to it than to any other atom, so a vacancy's is shared among its neighbours. The parts by angular momentum are those within its PAW sphere, which misses much of a diffuse orbital and can take in some of a neighbour's. Places are in Å from the defect's middle. They and the axes are in the Cartesian frame of the primitive cell below. A small v is a vacancy.", "notes": ["Spin lies in the d shell of Mn. Except in high-spin d⁵ and octahedral d³, the missing orbital term can change its couplings by up to a factor of three, or even their sign."], "structure_in_HSE06": {"in_words": "One Mn lies on a 5-fold site of Ga, with 5 O at 1.67 to 2.09 Å.", "atoms_as_element_x_y_z_spin": ["Mn 0.00 0.00 0.00 2.05", "O 1.44 0.84 -0.10 -0.02", "O -1.47 0.90 -0.17 0.00", "O 0.04 -1.72 -0.16 0.00", "O -0.04 -0.02 1.82 0.01", "O 0.06 0.03 -2.09 -0.02"]}, "spin_on_all_atoms_by_element": {"HSE06": {"Ga": 0.01, "In": 0.01, "Mn": 2.05, "O": -0.06, "Zn": 0.0}, "DD-PBE0": {"Ga": 0.01, "In": 0.01, "Mn": 2.04, "O": -0.05, "Zn": 0.0}, "r²SCAN": {"Ga": 0.01, "In": 0.01, "Mn": 1.89, "O": 0.1, "Zn": -0.01}, "PBEsol": {"Ga": 0.01, "In": 0.01, "Mn": 1.71, "O": 0.27, "Zn": 0.0}}, "isotopes": {"⁵⁵Mn": {"I": "5/2", "γ/2π_MHz/T": 10.529, "Q_barn": 0.33, "natural_abundance_percent": 100.0, "tests_on_radicals": {"with pure d spin": {"all_electron_a_in_HSE06_MHz": -291, "VASP's_error_percent": {"HSE06": -9, "r²SCAN": 13, "PBEsol": 0}}}}, "¹⁷O": {"I": "5/2", "γ/2π_MHz/T": -5.774, "Q_barn": -0.0256, "natural_abundance_percent": 0.038, "tests_on_radicals": {"with s-like spin": {"all_electron_a_in_HSE06_MHz": -275, "VASP's_error_percent": {"HSE06": 3, "r²SCAN": 15, "PBEsol": 6}}, "with pure p spin": {"all_electron_a_in_HSE06_MHz": -58.8, "VASP's_error_percent": {"HSE06": 5, "r²SCAN": 69, "PBEsol": 19}}, "VASP's_error_in_b_in_HSE06_percent": 2}}, "⁶⁹Ga": {"I": "3/2", "γ/2π_MHz/T": 10.248, "Q_barn": 0.171, "natural_abundance_percent": 60.108, "tests_on_radicals": {"with s-like spin": {"all_electron_a_in_HSE06_MHz": 1783, "VASP's_error_percent": {"HSE06": -1, "r²SCAN": -3, "PBEsol": 0}}, "with pure p spin": {"all_electron_a_in_HSE06_MHz": -310, "VASP's_error_percent": {"HSE06": 22, "r²SCAN": 31, "PBEsol": 5}}, "VASP's_error_in_b_in_HSE06_percent": -2}}, "¹¹⁵In": {"I": "9/2", "γ/2π_MHz/T": 9.386, "Q_barn": 0.77, "natural_abundance_percent": 95.71, "tests_on_radicals": {"with s-like spin": {"all_electron_a_in_HSE06_MHz": 3007, "VASP's_error_percent": {"HSE06": -3, "r²SCAN": 0, "PBEsol": 1}}, "with pure p spin": {"all_electron_a_in_HSE06_MHz": -489, "VASP's_error_percent": {"HSE06": -3, "r²SCAN": 2, "PBEsol": -2}}, "VASP's_error_in_b_in_HSE06_percent": 0}}, "⁶⁷Zn": {"I": "5/2", "γ/2π_MHz/T": 2.669, "Q_barn": 0.122, "natural_abundance_percent": 4.1, "tests_on_radicals": {"with s-like spin": {"all_electron_a_in_HSE06_MHz": 577, "VASP's_error_percent": {"HSE06": -2, "r²SCAN": -1, "PBEsol": 0}}, "VASP's_error_in_b_in_HSE06_percent": 3}}}, "about_the_shells": "No symmetry was imposed on the runs. The approximate point group has those of the crystal's operations that keep the nearby atoms within 0.07 Å (0.2 Å in a flexible network, if its bonds match), and the main spins and their couplings within 15%, in HSE06 or on a mesh if one was run. Spins and tensors are averaged over it, since the supercell and its k-point often have less symmetry than the defect. Where they split like nuclei by more than that, the group found is too low. A shell is the nuclei of one element that lie about as far from the defect's middle and whose principal values match within about 5% of the largest, by symmetry or by chance. Its values are their mean, and its place, neighbours and axis are those of one of them. Only the defect's own atoms, those with the most spin and the most strongly coupled are given, and none that lies nearly as close to the defect's image in the next cell. The values are for one frozen structure, whose spin can be gathered on fewer atoms than ESR finds. A real centre that hops or tunnels between like distortions shows their average, and one on another of the host's sites may differ.", "approximate_point_group": "Cs", "shells": [{"nucleus": "⁵⁵Mn", "count": 1, "role": "the defect's own and the one with the most spin in HSE06", "place_Å": "0.00 0.00 0.00", "neighbours": "5 O at 1.67 to 2.09 Å", "spin_on_each_atom": {"HSE06": 2.049, "DD-PBE0": 2.037, "r²SCAN": 1.89, "PBEsol": 1.709}, "spin_in_its_sphere_in_HSE06": {"s": 0.012, "p": 0.005, "d": 2.017}, "isotropic_a_MHz": {"HSE06": -105, "DD-PBE0": -107, "r²SCAN": -96.1, "PBEsol": -103}, "core's_part_of_a_in_HSE06_MHz": -253, "axial_b_MHz": {"HSE06": 52.9, "DD-PBE0": 53.1, "r²SCAN": 47.7, "PBEsol": 49.4}, "principal_values_in_HSE06_MHz": [-162, -154, 0.33], "axis_of_b_in_HSE06": "0.01 0.00 1.00", "quadrupole_coupling_eQVzz/h_MHz": {"HSE06": -53.2, "DD-PBE0": -53.3, "r²SCAN": -42.0, "PBEsol": -45.6}, "η_in_HSE06": 0.29}, {"nucleus": "¹⁷O", "count": 1, "place_Å": "1.44 0.84 -0.10", "from_the_nearest_atom_with_the_most_spin_Å": 1.67, "neighbours": "1 Mn at 1.67 Å and 2 Zn at 2.12 Å", "spin_on_each_atom": {"HSE06": -0.02, "DD-PBE0": -0.018, "r²SCAN": 0.024, "PBEsol": 0.071}, "spin_in_its_sphere_in_HSE06": {"p": -0.033}, "isotropic_a_MHz": {"HSE06": -4.04, "DD-PBE0": -4.1, "r²SCAN": -4.79, "PBEsol": -2.87}, "core's_part_of_a_in_HSE06_MHz": -2.16, "axial_b_MHz": {"HSE06": -13.2, "DD-PBE0": -13.2, "r²SCAN": -12.1, "PBEsol": -11.7}, "principal_values_in_HSE06_MHz": [-30.4, 13.0, 5.36], "axis_of_b_in_HSE06": "0.03 0.02 1.00", "quadrupole_coupling_eQVzz/h_MHz": {"HSE06": 7.33, "DD-PBE0": 7.31, "r²SCAN": 6.79, "PBEsol": 6.06}, "η_in_HSE06": 0.58}, {"nucleus": "¹⁷O", "count": 2, "place_Å": "0.04 -1.72 -0.16", "from_the_nearest_atom_with_the_most_spin_Å": 1.73, "neighbours": "1 Mn at 1.73 Å, 1 Ga at 2.04 Å and 1 Zn at 2.14 Å", "spin_on_each_atom": {"HSE06": -0.003, "DD-PBE0": -0.001, "r²SCAN": 0.035, "PBEsol": 0.071}, "spin_in_its_sphere_in_HSE06": {"p": -0.015}, "isotropic_a_MHz": {"HSE06": -4.29, "DD-PBE0": -4.3, "r²SCAN": -6.07, "PBEsol": -3.33}, "core's_part_of_a_in_HSE06_MHz": -0.67, "axial_b_MHz": {"HSE06": -10.2, "DD-PBE0": -10.2, "r²SCAN": -9.65, "PBEsol": -9.67}, "principal_values_in_HSE06_MHz": [-24.7, 12.1, -0.26], "axis_of_b_in_HSE06": "-0.02 -0.11 0.99", "quadrupole_coupling_eQVzz/h_MHz": {"HSE06": 7.29, "DD-PBE0": 7.27, "r²SCAN": 6.8, "PBEsol": 6.16}, "η_in_HSE06": 0.65}, {"nucleus": "⁶⁹Ga", "count": 2, "place_Å": "-1.64 2.92 -0.04", "from_the_nearest_atom_with_the_most_spin_Å": 3.35, "neighbours": "5 O at 1.85 to 2.09 Å", "spin_on_each_atom": {"HSE06": 0.001, "DD-PBE0": 0.001, "r²SCAN": 0.001, "PBEsol": 0.001}, "spin_in_its_sphere_in_HSE06": {"s": 0.001, "d": -0.001}, "isotropic_a_MHz": {"HSE06": 13.2, "DD-PBE0": 12.8, "r²SCAN": 12.5, "PBEsol": 8.62}, "axial_b_MHz": {"HSE06": 0.54, "DD-PBE0": 0.54, "r²SCAN": 0.52, "PBEsol": 0.49}, "principal_values_in_HSE06_MHz": [14.3, 12.8, 12.4], "axis_of_b_in_HSE06": "-0.67 0.74 -0.03", "quadrupole_coupling_eQVzz/h_MHz": {"HSE06": 31.0, "DD-PBE0": 31.1, "r²SCAN": 29.6, "PBEsol": 29.6}, "η_in_HSE06": 0.33}, {"nucleus": "¹⁷O", "count": 1, "place_Å": "-0.04 -0.02 1.82", "from_the_nearest_atom_with_the_most_spin_Å": 1.82, "neighbours": "1 Mn at 1.82 Å and 3 In at 2.27 to 2.34 Å", "spin_on_each_atom": {"HSE06": 0.011, "DD-PBE0": 0.013, "r²SCAN": 0.038, "PBEsol": 0.046}, "spin_in_its_sphere_in_HSE06": {"p": -0.002}, "isotropic_a_MHz": {"HSE06": -1.02, "DD-PBE0": -0.99, "r²SCAN": -2.77, "PBEsol": -0.74}, "core's_part_of_a_in_HSE06_MHz": 0.11, "axial_b_MHz": {"HSE06": 4.85, "DD-PBE0": 4.78, "r²SCAN": 3.3, "PBEsol": 3.57}, "principal_values_in_HSE06_MHz": [8.69, -6.7, -5.04], "axis_of_b_in_HSE06": "-0.01 -0.01 1.00", "quadrupole_coupling_eQVzz/h_MHz": {"HSE06": -4.71, "DD-PBE0": -4.69, "r²SCAN": -4.11, "PBEsol": -3.7}, "η_in_HSE06": 0.02}, {"nucleus": "¹¹⁵In", "count": 2, "place_Å": "-0.02 -1.94 3.05", "from_the_nearest_atom_with_the_most_spin_Å": 3.61, "neighbours": "6 O at 2.13 to 2.28 Å", "spin_on_each_atom": {"HSE06": 0.002, "DD-PBE0": 0.002, "r²SCAN": 0.003, "PBEsol": 0.004}, "spin_in_its_sphere_in_HSE06": {"s": 0.001, "p": 0.001, "d": 0.001}, "isotropic_a_MHz": {"HSE06": 5.62, "DD-PBE0": 5.31, "r²SCAN": 7.0, "PBEsol": 11.1}, "axial_b_MHz": {"HSE06": 1.28, "DD-PBE0": 1.28, "r²SCAN": 1.42, "PBEsol": 1.64}, "principal_values_in_HSE06_MHz": [8.18, 4.43, 4.27], "axis_of_b_in_HSE06": "0.01 -0.67 0.75", "quadrupole_coupling_eQVzz/h_MHz": {"HSE06": 163, "DD-PBE0": 163, "r²SCAN": 153, "PBEsol": 154}, "η_in_HSE06": 0.99}, {"nucleus": "¹¹⁵In", "count": 1, "place_Å": "1.69 0.98 3.03", "from_the_nearest_atom_with_the_most_spin_Å": 3.61, "neighbours": "6 O at 2.15 to 2.34 Å", "spin_on_each_atom": {"HSE06": 0.003, "DD-PBE0": 0.003, "r²SCAN": 0.003, "PBEsol": 0.004}, "spin_in_its_sphere_in_HSE06": {"p": 0.002, "d": 0.001}, "isotropic_a_MHz": {"HSE06": 4.86, "DD-PBE0": 4.55, "r²SCAN": 7.28, "PBEsol": 11.4}, "axial_b_MHz": {"HSE06": 1.38, "DD-PBE0": 1.38, "r²SCAN": 1.52, "PBEsol": 1.77}, "principal_values_in_HSE06_MHz": [7.61, 3.6, 3.37], "axis_of_b_in_HSE06": "0.57 0.33 0.76", "quadrupole_coupling_eQVzz/h_MHz": {"HSE06": 235, "DD-PBE0": 235, "r²SCAN": 222, "PBEsol": 223}, "η_in_HSE06": 0.49}, {"nucleus": "⁶⁷Zn", "count": 2, "place_Å": "1.66 2.95 0.05", "from_the_nearest_atom_with_the_most_spin_Å": 3.38, "neighbours": "4 O at 1.95 to 2.12 Å", "spin_on_each_atom": {"HSE06": -0.003, "DD-PBE0": -0.003, "r²SCAN": -0.004, "PBEsol": -0.003}, "spin_in_its_sphere_in_HSE06": {"s": 0.001, "d": -0.004}, "isotropic_a_MHz": {"HSE06": 2.76, "DD-PBE0": 2.68, "r²SCAN": 2.6, "PBEsol": 1.7}, "axial_b_MHz": {"HSE06": -0.25, "DD-PBE0": -0.24, "r²SCAN": -0.26, "PBEsol": -0.17}, "principal_values_in_HSE06_MHz": [3.15, 2.86, 2.27], "axis_of_b_in_HSE06": "-0.29 0.94 0.17", "quadrupole_coupling_eQVzz/h_MHz": {"HSE06": 22.2, "DD-PBE0": 22.2, "r²SCAN": 22.4, "PBEsol": 22.5}, "η_in_HSE06": 0.22}], "agreement_between_methods": {"about": "Each is against HSE06. The overlap is 1 − Σ|s − s′|/Σ(|s| + |s′|) over all atoms, and is 1 where their spins are the same. The counts and the mean are over the shells above that have a principal value of 5 MHz or more in HSE06, and the mean is of the changes' sizes, in the principal value whose axis lies nearest to that of HSE06's largest. DD-PBE0 has nearly HSE06's share of exact exchange in this host, so their agreement is little test.", "DD-PBE0": {"overlap_of_the_atoms'_spins": 0.99, "shells_with_the_same_sign_of_a": "7 of 7", "same_strongest_shell": true, "mean_change_in_the_largest_principal_value_percent": 2}, "r²SCAN": {"overlap_of_the_atoms'_spins": 0.92, "shells_with_the_same_sign_of_a": "7 of 7", "same_strongest_shell": true, "mean_change_in_the_largest_principal_value_percent": 19}, "PBEsol": {"overlap_of_the_atoms'_spins": 0.84, "shells_with_the_same_sign_of_a": "7 of 7", "same_strongest_shell": true, "mean_change_in_the_largest_principal_value_percent": 37}}, "host_crystal": {"space_group": "P2/m", "primitive_cell_Å": ["6.6346 0.0248 0.0275", "-1.6479 2.8543 0.0000", "1.6985 0.9806 8.6074"], "supercell_matrix": [[-2, -3, 1], [0, 3, -1], [-1, -3, -1]], "nearest_image_Å": 13.2}, "run_times": ["a rough start in PBEsol or PBEsol+U, an HSE06 relaxation, and the couplings in HSE06 and then in the three other methods, in VASP (168 atoms): 24,481 s on 32 vCPUs (AMD EPYC)."]}